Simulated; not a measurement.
{"formula": "C6H18N2O6S2Zn", "space_group": "C2/c", "property": "Bader charges", "method": {"name": "r²SCAN+rVV10, with Bader's analysis of the density", "program": "our DFT code", "known_error": "In our tests on over 100 crystals, our DFT code's and VASP's mean charges of an element differed by 0.01 e in the median, and by about 0.3 e at most, in perchlorates, where our DFT code's match a calculation with all the electrons."}, "notes": ["Sites are numbered by element in the order of the structure's list, and are given only where an element's atoms differ by 0.05 e or more.", "A Bader charge is not an oxidation state: in a salt it's usually smaller, and in an alloy it also counts how the atoms share the space.", "Our own script averages the atoms' charges, and gives any maximum of the density on a bond between two like atoms of a non-metal or metalloid to those atoms.", "The remaining notes are on the crystal's structure and ground state.", "The gap in r²SCAN+rVV10 is typically 20 to 30% too narrow, by our tests."], "structure": {"cell": {"a": 20.112, "b": 8.481, "c": 8.037, "beta": 107.83}, "sites": [["N", "8f", 0.0903, 0.1403, 0.0031], ["H", "8f", 0.0474, 0.1986, 0.019], ["H", "8f", 0.0856, 0.1418, 0.8703], ["H", "8f", 0.0901, 0.0247, 0.0461], ["H", "8f", 0.1319, 0.1773, 0.3422], ["H", "8f", 0.1459, 0.3487, 0.0888], ["H", "8f", 0.1959, 0.0516, 0.3071], ["H", "8f", 0.1961, 0.1925, 0.0444], ["H", "8f", 0.2113, 0.3985, 0.413], ["H", "8f", 0.2245, 0.2027, 0.6532], ["Zn", "4e", 0, 0.4728, 0.25], ["C", "8f", 0.1557, 0.2222, 0.1043], ["C", "8f", 0.1776, 0.174, 0.2951], ["C", "8f", 0.2341, 0.2818, 0.4077], ["O", "8f", 0.0182, 0.3339, 0.4545], ["O", "8f", 0.0849, 0.4206, 0.75], ["O", "8f", 0.0898, 0.1497, 0.6601], ["S", "8f", 0.0908, 0.3181, 0.5968]], "relaxed_in": "r²SCAN+rVV10", "starting_structure": "a measured one from the Crystallography Open Database"}, "values": {"mean_charges_e": {"N": -1.19, "H": 0.18, "Zn": 1.38, "C": 0.12, "O": -1.37, "S": 2.6}, "charges_of_unlike_sites_e": {"H1": 0.5, "H2": 0.52, "H3": 0.51, "H4": 0.0, "H5": 0.07, "H6": 0.01, "H7": 0.03, "H8": 0.01, "H9": 0.0, "C1": 0.31, "C2": 0.03, "C3": 0.03}, "mean_basin_volumes_Å3": {"N": 13.7, "H": 5.6, "Zn": 10.9, "C": 8.2, "O": 16.5, "S": 12.7}}, "ground_state": {"method": "r²SCAN+rVV10", "program": "our DFT code", "energy_above_hull_meV_per_atom": 134, "magnetic_order": "none"}, "notes_on_the_results": {"notes": ["The basins leave out 4% of the cell, where the density is under 0.001 electrons per bohr³.", "The remaining notes are on the crystal's structure and ground state.", "Its volume ends 5% smaller than in the measured structure from which it began. The calculation leaves out thermal and zero-point expansion."]}, "run_times": {"this_property": ["Our DFT code, r²SCAN+rVV10 single point with Bader charges (70 atoms, 60 k-points): 39 s on 16 vCPUs (AMD EPYC)."]}}